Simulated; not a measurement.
{"formula": "C16H12CoN2O6", "space_group": "P2_1/c", "property": "core-level shift in X-ray photoemission", "of": {"line": "O 1s", "reference": "IrO₂, in space group 136"}, "method": {"name": "r²SCAN without spin–orbit coupling, with a core electron taken out of one atom in a supercell of 148 atoms, and the valence electrons relaxed (ΔSCF). Our own script subtracts the reference crystal's result", "program": "VASP 6.6.1, with our DFT code and pydefect 0.10.1 for a charged supercell's images", "known_error": "Our only tests on magnets were ten lines of Fe, Co, Ni, NiO, Co₃Sn₂S₂, CuBi₂O₄ and VN (to which r²SCAN gives moments), of which divalent Cu's lay 1.5 eV below the measured one, and the others from 0.7 below to 0.4 above, while in ionic oxides without moments most lines were about 1 eV too high."}, "notes": ["The spins were started in the crystal's ferromagnetic order. The reference, IrO₂, is calculated with no moments allowed, so any shift includes what the moments themselves do.", "The hole leaves the supercell charged. The screening part includes a correction of +0.58 eV for its periodic images, with the electrons' permittivity of 2.4 to 4.0 that our DFT code gives in PBEsol+U.", "Counted from the valence band's top, as the known error's measurements of such crystals are too, a shift tells as much of that top as of the atom's charge. Counted from the Fermi level, as most spectra are, the line would lie higher by up to that top's real distance from the conduction band. The top is r²SCAN's, whose error differs between kinds of state, so a small shift between two crystals with unlike tops may be the functional's.", "The sites of O are numbered as the structure lists them, and a value without a site is the mean over its atoms.", "A positive shift is a higher binding energy than the reference's. The initial-state part is from the level's depth in the ground state, and the screening part is positive where the hole is screened less well than in the reference. Satellites, vibrations and surfaces are left out.", "The level's depth is from the crystal's own cell, and the screening part from two runs of the supercell with the same settings, with the hole and without. There the hole's atom is a species of its own, and the others may have softer PAW files.", "The reference was calculated at its measured structure.", "The remaining notes are on the crystal's structure and ground state.", "Without a U, the gap in r²SCAN+rVV10 of a compound with moments on an open d shell can be several times too narrow.", "r²SCAN+rVV10 can choose the wrong magnetic order, or give one to a crystal that really has none."], "caution": "The crystal's structure or ground state is in some doubt; see the notes after the results.", "values": {"binding_energy_from_the_valence_band_top_eV": 531.62, "binding_energy_shift_eV": 1.62, "initial_state_part_eV": -1.08, "screening_part_eV": 2.7, "binding_energy_from_the_valence_band_top_by_site_eV": {"O1": 532.59, "O2": 531.16, "O3": 531.11}, "binding_energy_shift_by_site_eV": {"O1": 2.59, "O2": 1.16, "O3": 1.11}, "initial_state_part_by_site_eV": {"O1": -0.73, "O2": -1.25, "O3": -1.25}, "screening_part_by_site_eV": {"O1": 3.33, "O2": 2.4, "O3": 2.36}, "counted_from": "the valence band's top", "reference_counted_from": "the Fermi level"}, "structure": {"cell": {"a": 15.193, "b": 6.618, "c": 7.222, "beta": 95.13}, "sites": [["N", "4e", 0.4655, 0.2153, 0.7874], ["H", "4e", 0.0293, 0.1425, 0.3968], ["H", "4e", 0.0706, 0.1297, 0.6039], ["H", "4e", 0.2063, 0.0893, 0.9001], ["H", "4e", 0.2235, 0.0544, 0.3687], ["H", "4e", 0.36, 0.1031, 0.0562], ["H", "4e", 0.376, 0.043, 0.5314], ["Co", "2a", 0, 0, 0], ["C", "4e", 0.1175, 0.7437, 0.2723], ["C", "4e", 0.207, 0.7334, 0.3732], ["C", "4e", 0.2446, 0.5474, 0.4266], ["C", "4e", 0.2541, 0.588, 0.9111], ["C", "4e", 0.3293, 0.539, 0.5137], ["C", "4e", 0.3385, 0.5937, 0.0003], ["C", "4e", 0.3763, 0.7191, 0.5498], ["C", "4e", 0.4636, 0.7144, 0.6394], ["O", "4e", 0.0617, 0.2198, 0.4967], ["O", "4e", 0.0677, 0.5867, 0.2667], ["O", "4e", 0.0949, 0.5922, 0.6955]], "relaxed_in": "r²SCAN+rVV10", "starting_structure": "a measured one from the Crystallography Open Database"}, "ground_state": {"method": "r²SCAN+rVV10", "program": "our DFT code", "energy_above_hull_meV_per_atom": 214, "magnetic_order": "ferromagnetic", "kind_of_order_is_decided_in_this_method": false}, "notes_on_the_results": {"notes": ["The remaining notes are on the crystal's structure and ground state.", "The magnetic order is undecided, since the lowest states are too close to rank with confidence."]}, "run_times": {"this_property": ["Our DFT code, PBEsol+U DFPT permittivity and Born charges with their ground state (74 atoms, 24 k-points, further k-points of its own for the field's response, spin-polarised): 9.4 min on 16 vCPUs (Intel Xeon).", "pydefect, image-charge correction: 2 s on 4 vCPUs (AMD EPYC).", "Its runs, timed or not, include those on its reference."]}}